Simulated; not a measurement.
{"formula": "Fr3MnF6", "space_group": "I4/mmm", "property": "magnetic ground state among collinear orders", "method": {"name": "r²SCAN+U (U = 1.7 eV on Mn)", "program": "dft", "known_error": "On oxides and halides with a U in our tests, it told rightly whether a magnet has a net moment or is an antiferromagnet in 158 of 184, missed measured ordered moments by 0.3 μB on average, and gave an order to 10 of 11 that really have none."}, "notes": ["The moments are spins alone, and a site's is that within a sphere whose radius is about 0.4 of its atom's shortest bond.", "A label such as F1 counts that element's sites, in the structure's order.", "The values with spin–orbit coupling rest on a further run, with no atom moved and the spins started along c. All the others leave it out.", "Nearly all the compounds of Fr from which the hull is built are copies of like elements' compounds, so a missing competing phase is likelier than usual.", "In our tests on five chlorides and bromides, the gap in r²SCAN with a U was up to 1.5 eV too narrow. We have tested no fluoride, whose gap may be several eV too narrow.", "With a U, an order of the d orbitals can distort a crystal far more than it really does."], "caution": "Some of these results are doubtful; see the notes after them.", "structure": {"cell": {"a": 6.704, "c": 9.946}, "sites": [["Fr", "2a", 0, 0, 0], ["Fr", "4d", 0, 0.5, 0.25], ["Mn", "2b", 0, 0, 0.5], ["F", "4e", 0, 0, 0.2885], ["F", "8h", 0.3025, 0.3025, 0]], "relaxed_in": "r²SCAN+U (U = 1.7 eV on Mn)", "starting_structure": "a guess, made by putting other elements into another crystal's structure, with its cell estimated from like compounds, by learned potentials and a fit to DFT's volumes"}, "values": {"magnetic_order": "ferromagnetic", "kind_of_order_is_decided_in_this_method": false, "net_moment_μB_per_formula_unit": 4.0, "magnetisation_T": 0.21, "site_moments_μB": {"Mn": 3.31, "F1": 0.06}, "with_spin_orbit": {"sizes_of_spin_moments_μB": {"Mn": 3.31}, "net_spin_moment_μB_per_formula_unit": 4.0}, "without_it_on_the_same_k_points": {"sizes_of_spin_moments_μB": {"Mn": 3.31}, "net_spin_moment_μB_per_formula_unit": 4.0}, "list_of_orders": [{"order": "spins opposed in half of the Mn–Mn pairs at 6.70 Å and half at 6.87 Å", "energy_meV_per_magnetic_atom": 0.0}, {"order": "parallel spins", "energy_meV_per_magnetic_atom": 0}, {"order": "spins opposed in all of the Mn–Mn pairs at 6.70 Å and half at 6.87 Å", "energy_meV_per_magnetic_atom": 0.1}, {"order": "spins opposed in none of the Mn–Mn pairs at 6.70 Å and all at 6.87 Å", "energy_meV_per_magnetic_atom": 0.1}]}, "ground_state": {"method": "r²SCAN+U", "program": "dft", "energy_above_hull_meV_per_atom": 13}, "notes_on_the_results": {"notes": ["By their coarse meshes of k-points, the list's energies can be several meV off.", "The lowest orders that were compared lie within 1 meV per magnetic atom of each other, so in this method the crystal would order only below about 10 K, if at all, unless other pairs of spins couple more strongly.", "The crystal's relaxation began in space group Fm-3m with 10 atoms in the primitive cell, and didn't keep that symmetry.", "Another structure of this formula, one built by analogy in space group P2_1/c, lies 5 meV per atom below the crystal.", "The magnetic order is undecided, since the lowest states are too close to rank with confidence. One of them has opposed spins and no net moment, and the values are for another.", "This is the lowest state found from four collinear starts. The list's distances and energies, per Mn, are from rougher runs with fewer k-points, on the structure relaxed from parallel spins. With the full k-points, and relaxed only where that promised a gain, the best other state lies within 0.1 meV per Mn of it. The gap depends on the order: in r²SCAN+U and on the same k-points, another state, with opposed spins and no net moment, has a gap that is 0.24 eV wider.", "The electrons with a U may settle in several states, and this is the lowest that a search found in this cell. The orbitals with a U have less symmetry than the starting structure, and the atoms were free to follow. A run that starts from free atoms' orbitals, with high parallel spins, ends instead in a metal. Before DFT's relaxation, which may have begun from a structure that a learned potential had relaxed, that lies 16 meV per atom above the lowest state that a search of the orbitals finds."]}}